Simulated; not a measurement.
{"molecule": "Co(EtCp)2", "what": "How bis(ethylcyclopentadienyl)cobalt ionises, takes up an electron and breaks into ions, in the gas", "formula": "C14H18Co", "ligands": {"EtCp": "ethylcyclopentadienyl"}, "about": "Each species is calculated as one molecule in vacuum, in its lowest form found. Molecules are chosen to fill series, and some have never been made.", "series": ["The ions of M(EtCp)2, in the gas", "The ions of Co(EtCp)X, in the gas", "The ions of CoX2, in the gas", "The ions of Co(EtCp)₂₋ₙHₙ, in the gas", "The ions of Co(EtCp)₂₋ₙFₙ, in the gas", "The ions of Co(EtCp)₂₋ₙ(OH)ₙ, in the gas", "Ions by the loss of EtCp from M(EtCp)2, in the gas", "Ions by the loss of EtCp from Co(EtCp)X, in the gas", "Ions by the loss of X from Co(EtCp)X, in the gas", "Ions by the loss of X from CoX2, in the gas"], "method": {"program": "PySCF 2.15.1, with density fitting. Our own code converges most of its orbitals, by direct minimisation, moves the atoms, and does some of its sums in a faster order.", "structures": "Relaxed in ωB97X-D3(BJ) and def2-TZVP (def2-SVP on C and H past 12 atoms), with core potentials beyond Kr, and with diffuse s and p functions for an anion. Differences of its forces gave the harmonic vibrations. Hirshfeld's charges and spins rest on spherical, spin-restricted Hartree–Fock atoms in their ground configurations, with fractional fillings.", "search": "A neutral's shapes, conformers and spins were searched with the learned potential OrbMol-v2, and then with DFT. Each ion was relaxed in its likely spins, first in def2-SVP, from the neutral's structure, from forms that the potential proposed and, with up to 8 atoms, from stretched and bent ones. It's the lowest form that any start reached, even if its bonds changed. Other isomers weren't searched for, and may lie lower.", "energies": "Differences of single points on those structures, with all electrons and scalar relativity (X2C), in x2c-TZVPPall with diffuse s, p and d functions (on H, x2c-TZVPall with a diffuse s). Each electronic state is the lowest found in ωB97X-D3(BJ), and the other methods start from it. Open shells are unrestricted, and so is a singlet where that was found to lower it. The main method is ωB97M-V, whose VV10 term is added after convergence, and B2GP-PLYP is a double hybrid. Each species has the spin that is lowest in ωB97M-V, unless all three other functionals put another lower. PBE0, and r²SCAN more so, tend to spread a hole or an extra electron too widely, which makes such ions too stable. An anion counts only if it holds its electron, in ωB97M-V and at its own structure, since the energy of one that doesn't depends on the basis.", "shared_terms": "Every method's value includes the same spin–orbit shift, from two-component X2C with Boettger's screening, in a split-valence basis, with 30% exact and 70% non-collinear Slater exchange, whose spin part is scaled where a transition metal's spin would otherwise change. In tests that scaling itself lowered a state by up to 0.14 eV (2% of an ionisation energy), and which states had it isn't recorded. The shift can also miss much of a degenerate level's lowering, which matters most in small radicals of heavy metals. Adiabatic values and thresholds are for 0 K, with the same unscaled zero-point energies. Vertical ones have none. An affinity is positive where the anion lies below the neutral.", "neutrals_whose_search_was_refined_in_PBE0-D3(BJ)_in_dft": ["Co(EtCp)2", "Co(EtCp)", "EtCp"]}, "checks_against_measurements": ["On 24 measured vertical ionisation energies of transition metals' compounds (d⁰ and d¹⁰ halides and oxides, metallocenes and two carbonyls), ωB97M-V is off by a mean of 0.22 eV (2.3%), which passes the limit of 5% that was set beforehand, as do its trends. Its mean signed error is -0.7%, and its largest is 0.64 eV. Its differences between related molecules are 32% off, and 27 of the 30 that are clearly not zero have the right sign. The other methods' mean errors are PBE0-D3(BJ) 3.5% on 24, r²SCAN-D4 4.2% on 24, B2GP-PLYP-D3(BJ) 4.2% on 24, CCSD(T) 1.6% on 16.", "On 23 measured adiabatic ionisation energies of transition metals' compounds (small oxides, carbonyls, Cp compounds and three monofluorides), ωB97M-V is off by a mean of 0.22 eV (2.9%), which passes the limit of 5% that was set beforehand, as do its trends. Its mean signed error is -1.8%, and its largest is 0.68 eV. Its differences between related molecules are 16% off, and 37 of the 38 that are clearly not zero have the right sign. The other methods' mean errors are PBE0-D3(BJ) 2.4% on 23, r²SCAN-D4 2.7% on 23, B2GP-PLYP-D3(BJ) 7.1% on 23, CCSD(T) 1.7% on 14.", "On 36 measured adiabatic electron affinities of transition metals' compounds (mostly oxides and carbonyls, with only two halides), ωB97M-V is off by a mean of 0.20 eV (9.8%), which passes the limit of 12% that was set beforehand, as do its trends. It had no case like this one, so this counts as unchecked.", "On 14 measured vertical detachment energies (two thirds of them of metal halides' closed-shell anions), ωB97M-V is off by a mean of 0.13 eV (2.7%), but that is too few to judge. It gave no value for 1 more. Its mean signed error is -2.0%, and its largest is 0.22 eV. Its differences between related molecules are 17% off, and 5 of the 5 that are clearly not zero have the right sign. The other methods' mean errors are PBE0-D3(BJ) 11.1% on 14, r²SCAN-D4 15.0% on 14, B2GP-PLYP-D3(BJ) 5.4% on 14, CCSD(T) 1.2% on 14.", "On 16 measured thresholds of dissociative ionisation (of halomethanes, three hydrides and three carbonyls), ωB97M-V is off by a mean of 0.25 eV (2.1%), which passes the limit of 3% that was set beforehand, as do its trends. It had no case like this one, so this counts as unchecked.", "Vertical affinities and the other thresholds have no check of their own."], "check_of_the_search": "120 of these molecules, of up to 25 atoms, were drawn at random and calculated again from other starts, with twice the search. Of 63 main-group ones, 59 kept their ionisation energies and adiabatic affinity within 0.05 eV (about 0.5% of an ionisation energy), and in 1 a value changed by over 0.2 eV or only one search found the ion. Of 57 with a transition metal, 54 kept their ionisation energies and adiabatic affinity within 0.05 eV (about 0.5% of an ionisation energy), and in none a value changed by over 0.2 eV or only one search found the ion.", "check_in_a_second_code": "Psi4 1.11 repeated ωB97M-V's single points for 56 small molecules drawn at random, from its own first guess and with no search for the electronic state. Of 99 adiabatic ionisation energies and affinities, 88 agree within 0.02 eV (about 0.2% of an ionisation energy, or 1% of an affinity), and 9 differ by over 0.1 eV. In 8 of those Psi4's total energies are the higher, as they would be if it stopped in a higher state. The median difference is 0.3 meV. ", "doubts": ["Some of these results are doubtful; see the notes after them."], "ionisation": {"vertical_ionisation_energy": {"eV": {"ωB97M-V": 5.49, "PBE0-D3(BJ)": 5.42, "r²SCAN-D4": 5.19, "B2GP-PLYP-D3(BJ)": 4.43}, "agreement": "They agree on its sign, and span 1.06 eV (19% of ωB97M-V's).", "of_which_eV": {"spin–orbit": 0.0}}, "adiabatic_ionisation_energy": {"eV": {"ωB97M-V": 5.3, "PBE0-D3(BJ)": 5.19, "r²SCAN-D4": 4.96, "B2GP-PLYP-D3(BJ)": 4.07}, "agreement": "They agree on its sign, and span 1.23 eV (23% of ωB97M-V's).", "of_which_eV": {"zero-point": 0.13, "spin–orbit": 0.0}}, "the_ion's_relaxation_from_the_neutral's_structure_in_ωB97M-V_eV": -0.32, "the_orbital_that_is_emptied_in_ωB97M-V": {"percent_on": {"Co 3d": 54, "C 2p": 45}, "rms_radius_Å": 1.7, "without_that_electron_it_is_a": "singlet"}}, "attachment": {"vertical_electron_affinity": {"eV": {"ωB97M-V": 0.23, "PBE0-D3(BJ)": 0.26, "r²SCAN-D4": 0.16, "B2GP-PLYP-D3(BJ)": 0.43}, "agreement": "They agree on its sign, and span 0.27 eV (117% of ωB97M-V's).", "of_which_eV": {"spin–orbit": 0.0}}, "adiabatic_electron_affinity": {"eV": {"ωB97M-V": 0.8, "PBE0-D3(BJ)": 0.71, "r²SCAN-D4": 0.49, "B2GP-PLYP-D3(BJ)": 0.78}, "agreement": "They agree on its sign, and span 0.31 eV (39% of ωB97M-V's).", "of_which_eV": {"zero-point": 0.14, "spin–orbit": 0.0}}, "anion's_vertical_detachment_energy": {"eV": {"ωB97M-V": 0.88, "PBE0-D3(BJ)": 0.84, "r²SCAN-D4": 1.06, "B2GP-PLYP-D3(BJ)": 1.35}, "agreement": "They agree on its sign, and span 0.51 eV (58% of ωB97M-V's).", "of_which_eV": {"spin–orbit": -0.01}}, "the_ion's_relaxation_from_the_neutral's_structure_in_ωB97M-V_eV": -0.43, "the_extra_electron's_orbital_in_the_relaxed_anion_in_ωB97M-V": {"percent_on": {"Co 3d": 89, "C 2p": 9}, "rms_radius_Å": 1.1, "without_that_electron_it_is_a": "quartet"}}, "breaking": {"a_threshold_is": "The least energy that an electron has to bring, for two parts at rest in their lowest forms. An ion can appear later than that, since no barrier or rate of breaking is calculated, and attachment happens only at the molecule's resonances, which aren't calculated either. A negative threshold means that the step gives out energy. To break a bond into neutrals or an ion pair, an electron usually has to excite the molecule first, which can take several eV more than the energy given. Only the breaks that are listed were calculated, and another, such as one within a ligand or the loss of H2 or HX, may need less.", "breaks": [{"parts": [{"species": "Co(EtCp)", "name": "(ethylcyclopentadienyl)cobalt", "spins": {"Co(EtCp)": "triplet", "Co(EtCp)⁺": "quartet", "Co(EtCp)⁻": "quartet"}, "in_ωB97M-V_eV": {"adiabatic ionisation energy": 6.5, "adiabatic electron affinity": 0.66}}, {"species": "EtCp", "name": "ethylcyclopentadienyl radical", "spins": {"EtCp": "doublet", "EtCp⁺": "triplet", "EtCp⁻": "singlet"}, "in_ωB97M-V_eV": {"adiabatic ionisation energy": 7.92, "adiabatic electron affinity": 1.67}}], "thresholds": [{"bond dissociation energy at 0 K": "Co(EtCp)2 → Co(EtCp) + EtCp", "eV": {"ωB97M-V": 3.64, "PBE0-D3(BJ)": 3.61, "r²SCAN-D4": 4.05, "B2GP-PLYP-D3(BJ)": 3.83}, "agreement": "They agree on its sign, and span 0.44 eV (12% of ωB97M-V's).", "of_which_eV": {"zero-point": -0.16, "spin–orbit": 0.0}}, {"dissociative ionisation": "e⁻ + Co(EtCp)2 → Co(EtCp)⁺ + EtCp + 2 e⁻", "eV": {"ωB97M-V": 10.15, "PBE0-D3(BJ)": 10.01, "r²SCAN-D4": 10.49, "B2GP-PLYP-D3(BJ)": 10.68}, "agreement": "They agree on its sign, and span 0.67 eV (7% of ωB97M-V's).", "of_which_eV": {"zero-point": -0.14, "spin–orbit": 0.0}, "dissociation_energy_of_Co(EtCp)2⁺_into_these_in_ωB97M-V_eV": 4.85}, {"dissociative ionisation": "e⁻ + Co(EtCp)2 → Co(EtCp) + EtCp⁺ + 2 e⁻", "eV": {"ωB97M-V": 11.57, "PBE0-D3(BJ)": 11.43, "r²SCAN-D4": 11.81, "B2GP-PLYP-D3(BJ)": 11.63}, "agreement": "They agree on its sign, and span 0.38 eV (3% of ωB97M-V's).", "of_which_eV": {"zero-point": -0.13, "spin–orbit": 0.0}, "dissociation_energy_of_Co(EtCp)2⁺_into_these_in_ωB97M-V_eV": 6.27}, {"dissociative attachment": "e⁻ + Co(EtCp)2 → Co(EtCp)⁻ + EtCp", "eV": {"ωB97M-V": 2.99, "PBE0-D3(BJ)": 2.81, "r²SCAN-D4": 3.06, "B2GP-PLYP-D3(BJ)": 3.05}, "agreement": "They agree on its sign, and span 0.25 eV (8% of ωB97M-V's).", "of_which_eV": {"zero-point": -0.2, "spin–orbit": 0.0}, "dissociation_energy_of_Co(EtCp)2⁻_into_these_in_ωB97M-V_eV": 3.78}, {"dissociative attachment": "e⁻ + Co(EtCp)2 → Co(EtCp) + EtCp⁻", "eV": {"ωB97M-V": 1.98, "PBE0-D3(BJ)": 2.0, "r²SCAN-D4": 2.48, "B2GP-PLYP-D3(BJ)": 2.1}, "agreement": "They agree on its sign, and span 0.50 eV (25% of ωB97M-V's).", "of_which_eV": {"zero-point": -0.18, "spin–orbit": 0.0}, "dissociation_energy_of_Co(EtCp)2⁻_into_these_in_ωB97M-V_eV": 2.77}, {"ion pair": "e⁻ + Co(EtCp)2 → Co(EtCp)⁺ + EtCp⁻ + e⁻", "eV": {"ωB97M-V": 8.48, "PBE0-D3(BJ)": 8.4, "r²SCAN-D4": 8.92, "B2GP-PLYP-D3(BJ)": 8.95}, "agreement": "They agree on its sign, and span 0.55 eV (6% of ωB97M-V's).", "of_which_eV": {"zero-point": -0.17, "spin–orbit": 0.0}}]}], "notes": ["In ωB97M-V the lowest dissociative ionisation here is e⁻ + Co(EtCp)2 → Co(EtCp)⁺ + EtCp + 2 e⁻, at 10.15 eV. It's the lowest in the other methods too.", "In ωB97M-V the lowest dissociative attachment here is e⁻ + Co(EtCp)2 → Co(EtCp) + EtCp⁻, at 1.98 eV. It's the lowest in the other methods too."]}, "structures": [{"species": "Co(EtCp)2", "spin": "doublet", "⟨S²⟩_in_ωB97M-V": 0.77, "spins_relaxed": ["doublet", "quartet"], "electronic_energies_of_other_low_spins_over_this_one_eV": {"quartet": {"ωB97M-V": 0.19, "PBE0-D3(BJ)": 0.22, "r²SCAN-D4": 0.66, "B2GP-PLYP-D3(BJ)": 0.67}}, "in_ωB97X-D3(BJ)": {"parts": [{"part": "Co", "count": 1, "Hirshfeld_charge_e": 0.11, "Hirshfeld_spin": 0.86}, {"part": "EtCp", "count": 2, "distances_Å": {"Co–C": [2.082, 2.091, 2.119, 2.134, 2.14]}, "Hirshfeld_charge_e": -0.06, "Hirshfeld_spin": 0.07}], "angles_degrees": {"EtCp–Co–EtCp": [179]}, "zero_point_energy_eV": 7.699, "atoms_Å": "Co 0.000 0.000 0.000; C 0.343 -1.607 1.362; C -0.335 -0.506 2.001; C 0.167 0.229 3.216; C -0.470 1.601 3.427; C -1.606 -0.351 1.371; C -1.648 -1.244 0.270; C -0.454 -2.050 0.291; H 1.328 -1.986 1.635; H 1.262 0.329 3.143; H -0.017 -0.401 4.104; H -0.026 2.114 4.294; H -0.333 2.239 2.540; H -1.553 1.516 3.611; H -2.359 0.395 1.619; H -2.461 -1.335 -0.450; H -0.202 -2.832 -0.424; C 0.250 2.069 -0.460; C 1.515 1.426 -0.204; C 2.503 1.853 0.850; C 3.524 0.780 1.224; C 1.711 0.433 -1.210; C 0.524 0.367 -1.982; C -0.365 1.410 -1.540; H -0.172 2.887 0.124; H 3.032 2.752 0.487; H 1.949 2.175 1.746; H 4.164 0.520 0.367; H 3.022 -0.142 1.556; H 4.182 1.127 2.036; H 2.570 -0.231 -1.298; H 0.329 -0.328 -2.798; H -1.354 1.618 -1.947"}}, {"species": "Co(EtCp)2⁺", "spin": "singlet", "spins_relaxed": ["singlet", "triplet", "quintet"], "starts_relaxed": {"by the learned potential": 64, "by DFT": 7}, "in_ωB97X-D3(BJ)": {"parts": [{"part": "Co", "count": 1, "Hirshfeld_charge_e": 0.17}, {"part": "EtCp", "count": 2, "distances_Å": {"Co–C": [2.024, 2.025, 2.028, 2.029, 2.054]}, "Hirshfeld_charge_e": 0.41}], "angles_degrees": {"EtCp–Co–EtCp": [179]}, "zero_point_energy_eV": 7.824, "atoms_Å": "Co 0.000 0.000 0.000; C 0.362 -1.530 1.283; C -0.297 -0.465 1.978; C 0.211 0.238 3.205; C -0.435 1.594 3.476; C -1.538 -0.232 1.302; C -1.649 -1.155 0.218; C -0.471 -1.959 0.206; H 1.347 -1.928 1.523; H 1.305 0.329 3.136; H 0.024 -0.437 4.058; H 0.012 2.061 4.365; H -0.300 2.285 2.629; H -1.515 1.498 3.666; H -2.262 0.542 1.551; H -2.467 -1.205 -0.500; H -0.230 -2.734 -0.521; C 0.213 1.976 -0.408; C 1.498 1.397 -0.153; C 2.480 1.851 0.889; C 3.545 0.819 1.254; C 1.671 0.336 -1.099; C 0.518 0.277 -1.938; C -0.387 1.294 -1.509; H -0.240 2.787 0.162; H 2.967 2.759 0.493; H 1.927 2.179 1.782; H 4.182 0.572 0.392; H 3.096 -0.116 1.623; H 4.203 1.210 2.044; H 2.525 -0.338 -1.149; H 0.340 -0.445 -2.734; H -1.377 1.487 -1.921"}}, {"species": "Co(EtCp)2⁻", "spin": "triplet", "⟨S²⟩_in_ωB97M-V": 2.03, "spins_relaxed": ["singlet", "triplet"], "starts_relaxed": {"by the learned potential": 36, "by DFT": 4}, "in_ωB97X-D3(BJ)": {"parts": [{"part": "Co", "count": 1, "Hirshfeld_charge_e": 0.09, "Hirshfeld_spin": 1.78}, {"part": "EtCp", "count": 2, "distances_Å": {"Co–C": [2.241, 2.249, 2.254, 2.273, 2.279]}, "Hirshfeld_charge_e": -0.55, "Hirshfeld_spin": 0.11}], "angles_degrees": {"EtCp–Co–EtCp": [180]}, "zero_point_energy_eV": 7.561, "atoms_Å": "Co 0.000 0.000 0.000; C 0.325 -1.675 1.473; C -0.387 -0.620 2.119; C 0.090 0.154 3.324; C -0.462 1.579 3.402; C -1.644 -0.487 1.455; C -1.702 -1.451 0.405; C -0.485 -2.187 0.417; H 1.321 -2.029 1.749; H 1.193 0.194 3.304; H -0.176 -0.385 4.255; H -0.040 2.130 4.261; H -0.229 2.128 2.477; H -1.559 1.575 3.514; H -2.427 0.233 1.700; H -2.528 -1.586 -0.296; H -0.210 -2.989 -0.272; C 0.315 2.176 -0.496; C 1.585 1.558 -0.291; C 2.589 1.942 0.768; C 3.486 0.788 1.217; C 1.742 0.564 -1.305; C 0.574 0.569 -2.124; C -0.309 1.566 -1.625; H -0.104 2.982 0.112; H 3.227 2.773 0.407; H 2.045 2.339 1.643; H 4.113 0.425 0.386; H 2.873 -0.059 1.561; H 4.161 1.095 2.036; H 2.604 -0.093 -1.431; H 0.386 -0.090 -2.973; H -1.296 1.810 -2.022"}}], "notes_on_the_results": {"doubts": ["The double hybrid lies 0.89 eV outside the other functionals' range for the adiabatic ionisation energy (and over 0.6 eV for the vertical ionisation energy). Either side may be wrong, as where one determinant describes a species badly.", "The methods disagree on the spin of EtCp⁺: the singlet is lower in ωB97M-V, by up to 0.08 eV. The relaxed EtCp⁺ is taken as the triplet in every method."]}, "run_times": ["ωB97X-D3(BJ) relaxations of a neutral species, with its vibrations, and its single points in four functionals and with spin–orbit coupling, and its ions at that structure, its Hartree–Fock orbitals and its dipole in small fields, in PySCF (33 atoms): 7,127 s on 16 vCPUs (AMD EPYC).", "search over the ions' shapes, conformers and spins, with the learned potential OrbMol-v2, 3 runs (16 to 33 atoms): 84 to 667 s each on 4 vCPUs (AMD EPYC).", "ωB97X-D3(BJ) relaxations of a cation, with its vibrations, and its single points in four functionals and with spin–orbit coupling, in PySCF (33 atoms): 5,114 s on 16 vCPUs (AMD EPYC).", "ωB97X-D3(BJ) relaxations of an anion, with its vibrations, and its single points in four functionals and with spin–orbit coupling, in PySCF (33 atoms): 7,096 s on 16 vCPUs (AMD EPYC).", "ωB97X-D3(BJ) relaxations of a neutral species, with its vibrations, and its single points in four functionals and with spin–orbit coupling, and its ions at that structure, its Hartree–Fock orbitals and its dipole in small fields, in PySCF, 2 runs (16 to 17 atoms): 939 to 2,088 s each on 8 vCPUs (AMD EPYC).", "ωB97X-D3(BJ) relaxations of a cation, with its vibrations, and its single points in four functionals and with spin–orbit coupling, in PySCF, 2 runs (16 to 17 atoms): 622 to 1,687 s each on 8 vCPUs (AMD EPYC).", "ωB97X-D3(BJ) relaxations of an anion, with its vibrations, and its single points in four functionals and with spin–orbit coupling, in PySCF, 2 runs (16 to 17 atoms): 391 to 2,461 s each on 8 vCPUs (AMD EPYC, Intel Xeon)."]}